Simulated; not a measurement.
{"formula": "Mo2Ga3Al4", "space_group": "C2/m", "property": "electric field gradients and quadrupole couplings", "method": {"name": "r²SCAN", "program": "dft", "known_error": "In our tests on 74 crystals, 83 quadrupole couplings of various elements lay typically 10% from the measured ones, and within 25% four times in five, though small ones can be far off."}, "notes": ["The gradients are for atoms at rest. Vzz is the tensor's principal value of largest size. A coupling is the size of eQVzz/h, for the isotope's tabulated quadrupole moment Q (Stone, IAEA, INDC(NDS)-0833, 2021). A site's number counts its element's sites in the structure's order."], "caution": "Some of these results are doubtful; see the notes after them.", "values": {"sites": {"Mo": {"Vzz_1e21_V_per_m2": -11.4, "asymmetry": 0.41, "isotope": "95Mo", "quadrupole_coupling_size_MHz": 6.06, "highest_NQR_line_MHz": 1.76}, "Ga1": {"Vzz_1e21_V_per_m2": 12.9, "asymmetry": 0.1, "isotope": "69Ga", "quadrupole_coupling_size_MHz": 53.4, "highest_NQR_line_MHz": 26.8}, "Ga2": {"Vzz_1e21_V_per_m2": -4.75, "asymmetry": 0.81, "isotope": "69Ga", "quadrupole_coupling_size_MHz": 19.6, "highest_NQR_line_MHz": 10.8}, "Al1": {"Vzz_1e21_V_per_m2": -1.1, "asymmetry": 0.31, "Vzz_axis": "along a", "isotope": "27Al", "quadrupole_coupling_size_MHz": 3.89, "highest_NQR_line_MHz": 1.15}, "Al2": {"Vzz_1e21_V_per_m2": -0.77, "asymmetry": 0.52, "Vzz_axis": "along a", "isotope": "27Al", "quadrupole_coupling_size_MHz": 2.73, "highest_NQR_line_MHz": 0.781}}}, "structure": {"cell": {"a": 9.211, "b": 3.635, "c": 8.686, "beta": 111.33}, "sites": [["Mo", "4i", 0.3481, 0, 0.7916], ["Ga", "2a", 0, 0, 0], ["Ga", "4i", 0.3285, 0, 0.4519], ["Al", "4i", 0.0136, 0, 0.6715], ["Al", "4i", 0.3272, 0, 0.1115]], "relaxed_in": "r²SCAN", "starting_structure": "a calculated one from the Alexandria database"}, "ground_state": {"method": "r²SCAN", "program": "dft", "energy_above_hull_meV_per_atom": 72, "magnetic_order": "none"}, "notes_on_the_results": {"notes": ["By Löwdin's projections, Al1's p orbital along the axis of Vzz holds 0.73 electrons, and the two across it 0.66 each on average; Al2's p orbital along the axis of Vzz holds 0.75 electrons, and the two across it 0.70 each on average. These counts move charge from anions to cations, so they compare only between sites with like neighbours, and to about 0.03 electron. In our tests an imbalance of under 0.2 electron followed the gradient poorly.", "At Mo, Ga1 and Ga2, a coarser mesh of k-points may change the gradient by up to a quarter, or by 0.04 × 10²¹ V/m² where it is small.", "Where the asymmetry is near 1, Vzz's sign and axis say little."]}, "run_times": {"this_property": ["r²SCAN single point with electric field gradients, 2 runs (9 atoms): 11 s (1,512 k-points) and 18 s (3,000 k-points) on 16 vCPUs (AMD EPYC).", "r²SCAN single point (9 atoms, 675 k-points): 14 s on 16 vCPUs (AMD EPYC).", "Together these used 11 vCPU-minutes."]}}